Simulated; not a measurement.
{"formula": "Nb12In3Al", "space_group": "Pmmm", "property": "orbital make-up of the electronic states", "method": {"name": "r²SCAN, with Löwdin's projections of the states", "program": "our DFT code", "known_error": "In our tests on 61 crystals, our DFT code and VASP agreed within 0.05 eV on a centre and 1 point on a share nine times in ten, but another choice of orbitals often changes a share by 10 to 60% of itself, and typically moves a centre by 0.1 eV, or by 0.3 for an early metal's d and 0.7 for a metal's p."}, "notes": ["Our DFT code projects the states on free atoms' orbitals, made orthogonal by Löwdin's method, and our own script averages over energy, so counts and shares are approximate.", "A shell's centre is the mean energy of the middle 80% of its filled states, over all its element's atoms, and its marks are the means around their 10% and 90% points. Its count includes its share of the bonds, so a formally empty shell has one too.", "Energies are from the Fermi level, and states are counted down to −17 eV. A shell may have gaps between its marks, so its centre is a mean and needn't be a level. Weight in a distant band can pull a mark far out, and the centre too.", "Densities of states are of both spins, and are converged to about 5%, except beside narrow peaks and in dips. Those at the Fermi level are averaged over about 0.1 eV, so beside a steep edge they take in its tail.", "The rest of the states lies in shells that aren't named, such as most elements' outer s, or in no orbital, as between the atoms. Most metals' empty p shells aren't projected on, so their neighbours' counts and shares take in part of that weight.", "These states are calculated without spin–orbit coupling, which would split In 5p."], "values": {"filled_shells": {"Nb 4d": {"electrons_per_atom": 4.3, "centre_eV": -1.78, "lower_mark_eV": -3.9, "upper_mark_eV": -0.3}, "In 5s": {"electrons_per_atom": 1.0, "centre_eV": -6.51, "lower_mark_eV": -7.4, "upper_mark_eV": -3.6}, "In 5p": {"electrons_per_atom": 2.3, "centre_eV": -2.59, "lower_mark_eV": -4.2, "upper_mark_eV": -0.8}, "Al 3p": {"electrons_per_atom": 2.2, "centre_eV": -2.54, "lower_mark_eV": -4.1, "upper_mark_eV": -0.8}}, "states_at_the_fermi_level_per_eV_per_atom": 1.39, "mean_states_per_eV_per_atom_in_ranges_from_the_fermi_level": {"−1.5 to 0 eV": 0.97, "−0.3 to 0 eV": 1.2, "0 to 0.3 eV": 1.41, "0 to 1.5 eV": 0.62}, "shares_at_the_fermi_level_percent": {"Nb 4d": 83, "In 5p": 6, "Al 3p": 2, "In 5s": 1, "the rest": 8}, "states_at_the_fermi_level_per_eV_per_atom_of_its_element": {"Nb 4d": 1.55, "In 5s": 0.039, "In 5p": 0.46, "Al 3p": 0.41}}, "structure": {"cell": {"a": 5.273, "b": 5.284, "c": 10.553}, "sites": [["Nb", "2i", 0.2461, 0, 0], ["Nb", "2j", 0.2635, 0, 0.5], ["Nb", "2r", 0, 0.5, 0.1263], ["Nb", "2r", 0, 0.5, 0.3795], ["Nb", "4v", 0.5, 0.2548, 0.258], ["In", "1f", 0.5, 0.5, 0], ["In", "2q", 0, 0, 0.2508], ["Al", "1h", 0.5, 0.5, 0.5]], "relaxed_in": "r²SCAN", "starting_structure": "a calculated one from the Alexandria database"}, "ground_state": {"method": "r²SCAN", "program": "our DFT code", "energy_above_hull_meV_per_atom": 33, "magnetic_order": "none"}, "notes_on_the_results": {"notes": ["Within 1.5 eV of the Fermi level the density of states, per eV and atom and averaged over about 0.1 eV, is highest (1.50) at +0.10 eV. It stays above half of that from −0.62 to +0.33 eV. Within 1.5 eV of the Fermi level it is lowest (0.31) at +0.65 eV."]}, "run_times": {"this_property": ["Our DFT code, r²SCAN single point with density of states (16 atoms, 196 k-points, 1,183-point k-mesh for the density of states): 68 s on 16 vCPUs (Intel Xeon)."]}}